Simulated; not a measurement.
{"material": "amorphous As₁₂Se₈₈", "nominal_atomic_percent": {"As": 12.0, "Se": 88.0}, "how_its_cells_were_made": "A learned potential (a NEP) cooled 6 melts of about 100 atoms (starting temperature 1200 K) at 0.7 K/ps, under 0.3 GPa, and another, PET-MAD, annealed them. VASP, in r²SCAN+rVV10 without spin, then relaxed each glass's atoms and volume at 0 K. The melts were cooled under a load, which was chosen to bring six trial glasses near their measured densities. So fast a quench leaves more disorder than a real glass has, and the composition may really crystallise or unmix.", "cell": "Number 6 of 6. One cell's values scatter about the glass's.", "atoms_in_the_cell": {"As": 12, "Se": 88}, "structure": {"method": "A learned potential's quench, last relaxed in r²SCAN+rVV10 by our DFT code.", "cubic_cell_side_angstrom": 14.618, "positions_angstrom": {"As": [[2.2, 12.04, 1.47], [4.17, 9.78, 4.15], [11.87, 7.24, 9.65], [1.04, 2.44, 9.49], [0.67, 9.75, 6.87], [4.42, 2.62, 6.18], [5.67, 1.34, 1.4], [2.97, 7.21, 6.91], [6.4, 11.07, 10.05], [8.19, 2.27, 12.55], [9.91, 10.45, 1.89], [12.06, 11.85, 12.62]], "Se": [[13.72, 13.63, 6.22], [12.96, 4.47, 1.91], [10.48, 3.14, 4.12], [4.97, 7.01, 8.25], [13.72, 1.27, 5.57], [14.28, 11.58, 3.32], [7.16, 3.03, 2.19], [6.13, 5.93, 6.49], [7.53, 4.48, 13.31], [4.2, 1.75, 8.43], [3.83, 9.47, 12.33], [7.51, 11.99, 6.47], [4.1, 13.09, 0.27], [14.33, 9.06, 12.26], [10.5, 3.87, 1.66], [11.91, 8.47, 7.56], [8.36, 1.28, 9.13], [7.34, 7.93, 11.7], [1.64, 12.3, 12.49], [13.97, 2.38, 14.21], [7.82, 11.42, 2.75], [2.33, 12.62, 5.48], [0.43, 12.41, 14.52], [0.2, 4.79, 12.42], [3.19, 0.29, 13.78], [8.57, 0.05, 4.34], [10.28, 1.91, 0.59], [3.61, 6.16, 1.13], [13.23, 0.97, 1.32], [1.92, 11.69, 7.6], [8.47, 9.01, 13.39], [10.34, 2.53, 9.45], [4.7, 14.13, 11.09], [0.61, 0.21, 2.37], [4.89, 9.96, 1.84], [2.74, 9.76, 0.91], [0.2, 10.99, 11.1], [10.62, 11.08, 10.86], [5.98, 4.52, 3.55], [14.61, 0.68, 12.59], [10.17, 12.49, 14.04], [5.66, 6.44, 2.24], [2.2, 0.52, 8.57], [13.26, 10.32, 8.09], [6.68, 11.57, 12.43], [4.36, 5.73, 12.28], [0.46, 5.16, 5.51], [11.15, 12.49, 1.55], [9.53, 13.05, 10.22], [10.53, 2.34, 11.81], [0.36, 5.83, 10.32], [8.45, 8.18, 9.61], [9.67, 5.51, 13.03], [9.72, 6.25, 9.21], [12.19, 9.56, 13.32], [6.66, 9.85, 6.95], [5.28, 0.59, 5.23], [11.17, 7.52, 3.77], [7.1, 2.75, 10.46], [5.76, 13.23, 9.16], [13.56, 9.66, 2.27], [13.47, 8.02, 3.98], [1.37, 4.68, 3.41], [2.35, 2.73, 11.51], [10.47, 13.55, 8.1], [6.31, 8.85, 4.85], [9.87, 11.71, 6.82], [3.68, 2.31, 0.4], [2.69, 7.46, 12.24], [10.76, 0.88, 4.01], [2.16, 4.94, 7.12], [13.74, 1.35, 10.53], [12.93, 6.13, 13.16], [4.11, 10.25, 10.11], [1.51, 8.23, 8.52], [13.05, 5.2, 9.11], [7.84, 13.71, 2.33], [13.24, 6.5, 0.82], [6.44, 3.67, 7.07], [1.03, 1.57, 4.25], [10.15, 9.58, 4.16], [6.63, 13.93, 12.39], [4.13, 1.08, 3.22], [4.54, 12.04, 4.95], [12.43, 12.39, 4.71], [1.95, 6.87, 2.59], [9.55, 7.15, 14.6], [3.88, 4.32, 10.51]]}}, "density": {"method": "The volume that VASP's r²SCAN+rVV10 gave after the learned potential's quench.", "known_error": "It was about 4% under the measured density in 32 chalcogenide glasses and films.", "g_per_cm3": 4.17}, "thermal_conductivity": {"method": "Calculated by the harmonic theory of Allen and Feldman, in r²SCAN+rVV10 without spin, by our plane-wave PAW DFT code. That relaxed the cell's atoms again at its volume, to 0.003 eV/Å, and found its force constants by perturbation theory, at 300 eV and Γ. They were interpolated to 4×4×4 wavevectors, with the long-ranged forces of the Born charges. A mode's diffusivity sums its couplings to the others by the heat flux, and we gave that sum's delta function a Gaussian's standard deviation of 0.34 meV, which is four spacings of the lower half of the modes. The modes have Bose–Einstein statistics, and the structure is frozen at every temperature. Anharmonicity, the long free paths of sound waves, any electrons' heat and a film's interfaces are left out.", "known_error": "It usually reads low, and it failed its check on changes. For about 35 chalcogenide glasses and films at room temperature, it gave a median of about 0.75 of the measured value, and 0.6 to 1.15 for eight in ten. Most bulk selenides read about 0.7, as did Ge₂Sb₂Te₅, the best-measured film, while one laboratory's films and two Te-rich glasses mostly read high. It followed the changes among bulk Ge–Ga–Se glasses, but among like tellurides it did worse than assuming none. Other temperatures are unchecked, and many such glasses soften or crystallise below 600 K.", "cautions": ["Some of these results are doubtful; see the notes after them."], "at_300_k_w_per_m_k": 0.122, "along_x_y_and_z_at_300_k_w_per_m_k": [0.118, 0.135, 0.111], "by_temperature_w_per_m_k": {"100 K": 0.113, "150 K": 0.118, "200 K": 0.12, "250 K": 0.121, "300 K": 0.122, "400 K": 0.122, "500 K": 0.123, "600 K": 0.123}, "notes_on_the_results": {"cautions": ["In this cell, some interpolated modes away from Γ are imaginary, and are left out."]}}, "dielectric_response": {"method": "Perturbation theory in r²SCAN+rVV10 by our DFT code, on one shifted k-point, with the ions' part from the harmonic modes at Γ. One soft mode can dominate that part in a cell.", "known_error": "These weren't checked against measurements, and defect levels in a quenched cell's gap can inflate them. In 99 chalcogenide cells the electronic constant was a median 6% above that of a method in VASP, and the static one 9%.", "electronic_dielectric_constant": 7.14, "static_dielectric_constant": 8.7, "mean_born_charges_e": {"As": 1.33, "Se": -0.18}}, "run_times": ["r²SCAN+rVV10 relaxation, perturbation theory with a field and Allen–Feldman sums in our DFT code (100 atoms): 1,602 s on 16 vCPUs (AMD EPYC)."]}